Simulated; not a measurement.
{"step": "MoF6* + SiCl3* → MoF5* + SiCl3F*", "face": "Mo₅Si₃(110)", "about": "Part of a network of reactions for the thermal atomic layer deposition of Mo5Si3 on itself. The slab was cut from the crystal at rev-vdW-DF2's lattice (a = 9.661, c = 4.905 Å), and is 6.8 Å thick, with its lowest 39% of atoms held and Si outermost. In rev-vdW-DF2 it had the lowest surface energy of 18 endings of 3 low-index faces that aren't polar, each in its smallest cell, at chemical potentials midway between those of the film's equilibria with its two neighbouring solids. In rev-vdW-DF2's tests of this slab with Cl, CO and an adatom, a finer k-mesh than the energies' moved an energy of adsorption by up to 0.01 eV (0.7%), a wider cell (where the site was the same) by 0.010 eV (0.5%), and more held layers by 0.11 eV (5.8%), where the percentages are of those energies' mean size.", "method": "Plane-wave PAW DFT in our DFT code. rev-vdW-DF2 made the structures and vibrations, from starts that learned potentials proposed, and r²SCAN+rVV10, optB88-vdW and RPBE are single points on those structures. optB88-vdW is close kin to rev-vdW-DF2, so their agreement shows little, and RPBE has no dispersion, so it binds large fragments too weakly. A star marks what is adsorbed. Each fragment is alone in its cell on a clean face, where a film that grows is crowded and rough. Energies are electronic, with no zero-point energy unless they say so. The slab is Mo50Si40, with its lowest 35 atoms held, in a cell of 1.68 nm² by 25 Å, with a dipole correction. Its k-mesh is 2×2 shifted for structures and 3×3 shifted for energies, which are extrapolated from a Gaussian smearing of 0.2 eV. Each energy had a search for lower electronic states. rev-vdW-DF2's also tested for a magnet, and the other methods have spin only where it found one. Wavenumbers are with the slab held still, so by the reduced mass the stretch of a bond to one of its atoms is too low, by up to about half where that atom is much the lighter. Reactants and products are each at their lowest found, and apart, from runs that aren't among those timed here. For a metal complex that any cycle doses, a whole silane, H2, O2, O3 and N2O, that is only among the forms in which it lands from the gas. Atoms count as bonded within 1.22 times the sum of their covalent radii plus 0.1 Å, and hollows of different stacking aren't told apart.", "search": "The learned potential PET-MAD began 36 scans and 80 guesses with the bonds half made, and refined the lowest. Another learned potential climbed from 32 copies of the lowest tops. DFT tried 4 of the lowest paths, and a lower one may exist. Moves between sites and conformers are taken to be faster than the step. One calculator jumped between all these structures, which is the likely cause of any warning on its trajectory's energy.", "known_errors": ["Against 15 barriers of small molecules on Ru, Rh, Ir and NiAl, derived from measurements (three are those of functionals that match molecular beams, one of them RPBE), the mean absolute error was 0.41 eV (46% of the mean size) in rev-vdW-DF2, 0.50 (55%) in r²SCAN+rVV10, 0.35 (39%) in optB88-vdW and 0.16 (18%) in RPBE. On average rev-vdW-DF2 put the 7 from the gas 0.56 eV (77%) too low, the 5 splittings on the surface 0.29 eV (31%) too low and the 3 recombinations 0.28 eV (22%) too high. In rev-vdW-DF2, 29 differences between them of over 0.2 eV (0.87 on average) were 58% off, and 86% had the right sign. So rev-vdW-DF2 missed our pass mark (0.2 eV and 25%, with differences under 50% off and 85% right in sign). RPBE met it. Trends between faces are barely tested. No measured case had a halogen, a precursor or a large ligand, or was on Mo or a silicide.", "In all 26 whole reactions that were checked against tabulated enthalpies (of metal halides, carbonyls and RuO₄), all four methods put the way from the gaseous precursor to the film too far uphill, by a mean 1.6 to 1.9 eV a molecule (47% to 57% of the mean size). Their spread doesn't show this error, and how it's shared among the steps is unknown.", "A random 162 steps were searched again on PET-MAD alone, about three times as hard and from another seed. In rev-vdW-DF2 its top was over 0.1 eV lower (about 14% of a typical barrier) in 24, and that much higher in 11. Only 10 of the lower ones were converged saddles that lead to the products, and those were at most 0.5 eV lower.", "As a test of the program alone, VASP made r²SCAN+rVV10 single points on the same structures for 1099 steps of smaller fragments without spin. Its barriers differed from our DFT code's by a mean 0.004 eV (0.6% of their mean size), and by at most 0.03."], "outcome": "The top is a saddle that was converged on DFT's forces, with a negative curvature along its mode. DFT relaxations from its two sides gave the structures before and after it. Those could stop at 0.05 eV/Å, so either may be a shelf and no true minimum.", "top_above_the_reactants_eV": {"rev-vdW-DF2": 1.6, "r²SCAN+rVV10": 1.8, "optB88-vdW": 1.53, "RPBE": 1.29, "range": "0.51 eV, 33% of their mean size (0.27 eV without RPBE)"}, "reaction_energy_eV": {"rev-vdW-DF2": -0.71, "r²SCAN+rVV10": -0.57, "optB88-vdW": -0.73, "RPBE": -0.67, "range": "0.16 eV, 24% of their mean size (0.16 eV without RPBE)", "signs": "agree"}, "rates": {"about": "By transition-state theory, at kT/h over the highest in free energy of the top and the two sides, with no tunnelling, diffusion or count of equivalent paths. Where two fragments meet, a constant is per site, and is to be multiplied by both coverages. The adsorbate's atoms vibrate harmonically on a rigid slab, with imaginary modes and those under 50 cm⁻¹ raised to that, which understates the entropy of what is loosely bound.", "°C": [200, 300, 400], "forward": {"rev-vdW-DF2_zero_point_change_to_the_top_eV": -0.01, "rev-vdW-DF2_prefactor_over_the_top_at_300_°C_per_s": "1.1e+13", "log10_rate_constant_per_s": {"rev-vdW-DF2": [-4.0, -1.0, 1.1], "r²SCAN+rVV10": [-6.1, -2.7, -0.4], "optB88-vdW": [-3.1, -0.3, 1.7], "RPBE": [-0.6, 1.8, 3.5], "range": [5.5, 4.5, 3.9], "range_without_RPBE": [3.0, 2.4, 2.1]}}, "backward": {"rev-vdW-DF2_zero_point_change_to_the_top_eV": -0.07, "rev-vdW-DF2_prefactor_over_the_top_at_300_°C_per_s": "3.7e+13", "log10_rate_constant_per_s": {"rev-vdW-DF2": [-10.4, -6.2, -3.2], "r²SCAN+rVV10": [-11.0, -6.7, -3.6], "optB88-vdW": [-9.8, -5.6, -2.7], "RPBE": [-6.6, -3.0, -0.5], "range": [4.4, 3.7, 3.1], "range_without_RPBE": [1.2, 1.1, 0.9]}}}, "in_rev-vdW-DF2": {"apart": {"MoF6*": "F to 1 Si (×2); F to 1 Mo", "SiCl3*": "Cl to 1 Mo; Si to 1 Mo", "MoF5*": "Mo to 1 Mo and 2 Si; F to 1 Mo; F to 1 Si (×2)", "SiCl3F*": "no bond to the slab"}, "along_the_path": {"before": {"eV_against_the_top_on_the_structures_mesh": -1.04, "parting_Mo1–F4_Å": 2.18, "forming_F4–Si9_Å": 4.73, "bonded": "F to 2 Mo; F to 1 Si; Cl to 1 Mo; Si to 1 Si"}, "top": {"eV_against_the_top_on_the_structures_mesh": 0.0, "parting_Mo1–F4_Å": 3.9, "forming_F4–Si9_Å": 2.3, "bonded": "F to 1 Mo; F to 1 Si; Si to 1 Si"}, "after": {"eV_against_the_top_on_the_structures_mesh": -0.63, "parting_Mo1–F4_Å": 4.41, "forming_F4–Si9_Å": 1.61, "bonded": "F to 1 Si; Cl to 1 Si; Si to 1 Si"}}, "at_the_top": {"bonds_to_the_slab_Å": {"F4–Mo(s)": [2.04], "F7–Si(s)": [1.71], "Si9–Si(s)": [2.4]}, "own_bonds_Å": {"Mo1–F2": 1.87, "Mo1–F3": 1.85, "Mo1–F5": 1.86, "Mo1–F6": 1.85, "Mo1–F7": 2.3, "Cl8–Si9": 2.1, "Si9–Cl10": 2.06, "Mo1–Cl11": 2.75, "Si9–Cl11": 2.17}, "bader_charge_e": -1.5, "bader_charges_e": {"Mo1": 2.47, "F2": -0.6, "F3": -0.56, "F4": -0.72, "F5": -0.56, "F6": -0.58, "F7": -0.87, "Cl8": -0.72, "Si9": 2.0, "Cl10": -0.7, "Cl11": -0.68}, "work_function_eV": {"clean": 4.94, "with_it": 5.71}, "d_band_centre_of_the_bonded_atoms_when_clean_eV": -0.32, "moment_of_the_cell_μB": 1.63, "largest_move_of_a_slab_atom_Å": 0.11, "wavenumbers_cm-1": "104i 16 26 37 51 59 66 75 85 100 102 111 124 150 154 159 161 193 199 206 217 220 230 264 402 416 454 469 541 599 640 669 688", "structure_Å": "Mo1 0.00 0.00 3.53; F2 1.70 0.58 3.03; F3 -0.32 0.89 5.13; F4 -2.53 1.58 1.01; F5 0.40 -1.58 4.43; F6 -1.70 -0.33 2.87; F7 0.48 -1.37 1.74; Cl8 -1.87 5.22 3.37; Si9 -2.29 3.48 2.28; Cl10 -3.73 2.56 3.43; Cl11 -0.36 2.53 2.52; Mo(s) -2.89 1.91 -0.97; Si(s) 0.53 -1.61 0.04; Si(s) -2.79 4.37 0.10"}}, "notes": ["MoF6* is taken as it lands from the gas, with no full bond from its Mo to the slab. A form with one may be much lower, and may be the one in which it lands on another face.", "SiCl3F* is taken as it lands from the gas, with no full bond from its Si to the slab. A form with one may be much lower, and may be the one in which it lands on another face.", "Whatever has over nine atoms other than H is in a wider cell than the rest. Each energy is taken against its own cell's clean slab.", "Past the top further bonds part, to give MoF5* + SiCl2F* + Cl*, so the path doesn't end at the equation's products, and any backward rate follows only from detailed balance."], "run_times": ["a search for a fragment's poses with the learned potential PET-MAD (97 atoms): 1,285 s on 16 vCPUs (AMD EPYC).", "a search for a step's saddles with the learned potential PET-MAD (101 atoms): 3,897 s on 16 vCPUs (AMD EPYC).", "rev-vdW-DF2 search for a saddle and its ends in our DFT code, with the learned potential PET-MAD choosing the steps, 2 runs (101 atoms): 4,187 to 35,901 s each on 16 vCPUs (Intel Xeon).", "rev-vdW-DF2 relaxation of a slab in our DFT code (90 atoms): 49 s on 16 vCPUs (AMD EPYC).", "rev-vdW-DF2 single point on a slab in our DFT code, with a search for lower electronic states, 2 runs (90 atoms): 79 to 846 s each on 16 vCPUs (AMD EPYC, Intel Xeon).", "r²SCAN+rVV10 single point on a slab in our DFT code, with a search for lower electronic states (90 atoms): 182 s on 16 vCPUs (AMD EPYC).", "optB88-vdW single point on a slab in our DFT code, with a search for lower electronic states (90 atoms): 248 s on 16 vCPUs (Intel Xeon).", "RPBE single point on a slab in our DFT code, with a search for lower electronic states (90 atoms): 86 s on 16 vCPUs (AMD EPYC).", "searches for saddles and their ends with a learned potential, and not DFT (101 atoms): 30 s on one shared H100.", "rev-vdW-DF2 single point on a slab in our DFT code, with a search for lower electronic states (101 atoms): 422 s on 32 vCPUs (Intel Xeon).", "r²SCAN+rVV10 single point on a slab in our DFT code, with a search for lower electronic states (101 atoms): 1,136 s on 32 vCPUs (Intel Xeon).", "optB88-vdW single point on a slab in our DFT code, with a search for lower electronic states (101 atoms): 362 s on 32 vCPUs (AMD EPYC).", "RPBE single point on a slab in our DFT code, with a search for lower electronic states (101 atoms): 240 s on 32 vCPUs (AMD EPYC).", "rev-vdW-DF2 force constants of an adsorbate by finite differences in our DFT code, 2 runs (101 atoms): 918 to 1,274 s each on 16 vCPUs (AMD EPYC)."]}